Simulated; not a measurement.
{"formula": "Sr2Pd4ZnGe3", "space_group": "P-4m2", "property": "Bader charges", "method": {"name": "r²SCAN, with Bader's analysis of the density", "program": "our DFT code", "known_error": "In our tests on over 100 crystals, our DFT code's and VASP's mean charges of an element differed by 0.01 e in the median, and by about 0.3 e at most, in perchlorates, where our DFT code's match a calculation with all the electrons."}, "notes": ["Sites are numbered by element in the order of the structure's list, and are given only where an element's atoms differ by 0.05 e or more.", "A Bader charge is not an oxidation state: in a salt it's usually smaller, and in an alloy it also counts how the atoms share the space.", "Our own script averages the atoms' charges, and gives any maximum of the density on a bond between two like atoms of a non-metal or metalloid to those atoms.", "Electrons between the atoms, as in an electride, count as an atom's unless the density has a maximum there."], "structure": {"cell": {"a": 4.418, "c": 10.091}, "sites": [["Sr", "2g", 0, 0.5, 0.251], ["Pd", "1a", 0, 0, 0], ["Pd", "1b", 0.5, 0.5, 0], ["Pd", "2g", 0, 0.5, 0.6267], ["Zn", "1c", 0.5, 0.5, 0.5], ["Ge", "1d", 0, 0, 0.5], ["Ge", "2g", 0, 0.5, 0.8767]], "relaxed_in": "r²SCAN", "starting_structure": "a calculated one from the Alexandria database"}, "values": {"mean_charges_e": {"Sr": 1.42, "Pd": -0.72, "Zn": 0.24, "Ge": -0.06}, "charges_of_unlike_sites_e": {"Pd1": -0.59, "Pd2": -0.59, "Pd3": -0.86, "Ge1": -0.13, "Ge2": -0.03}, "mean_basin_volumes_Å3": {"Sr": 18.2, "Pd": 21.9, "Zn": 15.5, "Ge": 19.2}}, "ground_state": {"method": "r²SCAN", "program": "our DFT code", "energy_above_hull_meV_per_atom": 20, "magnetic_order": "none"}, "run_times": {"this_property": ["Our DFT code, r²SCAN single point with Bader charges (10 atoms, 432 k-points): 45 s on 4 vCPUs (AMD EPYC)."]}}